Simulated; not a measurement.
{"material": "amorphous SiO₂/largely crystalline HfO₂ with an oxide layer of 50% B and 50% Bi", "family": "dipole layers between amorphous silica and largely crystalline hafnia", "design": {"dopant": "Bi", "codopant": "B", "share": 50}, "added_cations_1e14_per_cm2": {"B": 3.63, "Bi": 3.63}, "method": "Learned potentials made this structure. NEP89 quenched the two films, and PET-MAD relaxed them, and then, with every mass set to 25 u, melted the middle of the stack at 5000 K, held it at 3200 K for 4.5 ps, cooled it to 1400 K in 9 ps and then to 100 K, and relaxed it. r²SCAN in our DFT code at 500 eV (PAW, Γ point, dipole correction) then relaxed it for up to 12 steps, towards 0.12 eV/Å. Atoms tagged 0 stayed where the potentials put them, and those tagged 2 moved as one body. The undoped stacks' and crystalline oxides' values were calculated beforehand in our DFT code, with the same PAW files. A threshold shift is the vacuum step of a blank, which is the same stack with a layer of HfO₂, less this stack's.", "check_against_measurements": {"summary": "This method missed its check against measured shifts twice. At first, against the stack with no layer, only three of La, Al, Y, Mg and Sc had the right sign, where four were asked. The blank was brought in after that, and Ti, Ta, Sr and three lanthanides were tried, the last with Y standing in for them in the melt. Differences between layers were then 0.32 V off (root mean square), where 0.25 was allowed and predicting no change gives 0.44. Against the blank, ten of the 11 shifts were too negative, and two of the three measured as positive weren't reproduced. The most negative shift was about twice the largest reported for it, and for the four new elements with negative measured shifts, differences were no better than predicting none. So the check supports a large change's direction, and not its size. Most measured doses are unknown, and two values are inferred from abstracts. The other elements, and the gap, thickness and energy, are unchecked.", "properties": {"threshold shift": {"bar": "missed, with differences between layers 0.32 V off, where 0.25 was allowed and predicting no change gives 0.44, and two of three measured positive shifts not reproduced", "least_change_taken_as_resolved": "0.75 V"}}}, "limits": "There is no silicon channel, gate metal or fixed charge, and the layer was put at the interface by hand. The potentials have no explicit long-range electrostatics. PET-MAD's energies favour large dipoles more than r²SCAN's do, so it probably exaggerates differences between layers. The slab's free faces can set its gap. The melt's height is fixed by an assumed volume for each oxide, which the added thickness mostly repeats.", "zero_of_the_shifts": "The blank only adds HfO₂ to HfO₂, which should shift nothing, yet its vacuum step lies 0.26 ± 0.05 V from that of the stack with no layer, for an unknown cause. So the zero of these shifts is unsure by about that much, and those from the blank were mostly more negative than the measured ones.", "cells": 128, "threshold_shift_V": {"mean": -0.601, "standard_error": 0.066}, "added_thickness_angstrom": {"mean": 2.643, "standard_error": 0.027}, "slab_gap_r2SCAN_plus_HSE06_opening_eV": {"mean": 4.52, "standard_error": 0.054}, "energy_per_cation_from_crystalline_oxide_eV": {"mean": -0.207, "standard_error": 0.031}, "single_cells_shifts_V": [0.17, -0.77, -1.31, -0.8, -0.65, 0.38, -0.0, -0.9, -0.88, -1.46, -1.33, -0.25, -1.72, -1.82, -1.4, -0.61, -1.21, -1.19, 0.38, 0.73, -1.62, -0.85, -0.5, 0.43, -1.4, 0.32, -1.17, -0.49, 0.15, -0.45, -0.13, -0.05, -1.49, -0.02, -0.27, -1.3, -1.04, 0.08, -0.67, -0.68, -0.7, 0.1, -1.21, -0.21, -1.59, -1.25, -1.17, -0.04, 0.21, -1.13, -0.84, -0.53, -1.2, 0.61, -0.25, 0.64, -1.34, -2.46, -0.6, -0.8, 0.19, -0.76, -1.3, -1.76, 0.31, -0.19, -0.28, -1.11, -2.45, 0.32, -0.25, 0.25, -0.79, 0.86, 0.17, 0.22, -0.16, -0.18, -0.37, -0.11, -2.12, -1.14, -0.13, 0.4, -1.48, -0.47, -2.54, 0.05, 0.04, -0.59, -0.73, -2.26, -0.3, -0.72, 0.34, -0.9, -0.07, -1.91, -0.39, 0.0, -1.39, -1.65, -0.28, -0.28, 0.42, -0.49, 0.4, -0.95, 0.31, -0.6, -0.48, -0.78, -0.78, -1.53, -0.35, 0.34, -0.57, -0.81, -1.89, -1.48, -0.21, -0.04, 0.72, -1.4, -0.09, -0.51, 0.17, -0.89], "report": "Means over 128 cells, each ± its standard error. Learned potentials melted, quenched and relaxed them, and r²SCAN relaxed their middles further.\nThreshold shift from the blank: −0.60 ± 0.07 V. Single cells scatter by 0.75 V, with quartiles of −1.18, −0.55 and −0.03 V.\nThat is a dipole of −0.22 ± 0.02 D for each added cation, counted positive where the hafnia's side is positive.\nFrom the stack with no layer, the shift would be −0.34 ± 0.07 V. The check against measurements didn't settle which zero is better.\nFormal ionic charges on the same atoms, with no electronic screening, would give −3.83 ± 0.40 V from the blank.\nIn 4 of the cells, HSE06 at fixed atoms moves the shift by −0.04 ± 0.01 V. That isn't included.\nNo measured shift was compared for B.\nNo measured shift was compared for Bi.\nB: effective coordination number 3.0, with B–O bonds of 1.37 Å. Of its oxygens, 24% also bind Si and 56% Hf. Its depths have a standard deviation of 1.9 Å.\nBi: effective coordination number 3.6, with Bi–O bonds of 2.18 Å. Of its oxygens, 31% also bind Si and 59% Hf. Its depths have a standard deviation of 1.8 Å.\nAgainst the stack with no layer, Si–O–Si bridges change by −0.4 ± 0.2 a cell, and oxygens on just one Si by +0.8 ± 0.4. Against the blank, whose HfO₂ itself opens about two bridges, they change by +1.7 ± 0.2 and −3.3 ± 0.4.\nThickness added to the stack with no layer: +2.64 ± 0.03 Å. The melt was held 2.58 Å taller, by an assumed 35.5 Å³ for each added cation with its oxygen, so this thickness mostly repeats an input.\nGap of the whole slab: 4.52 ± 0.05 eV, against 5.09 in the blank. It is r²SCAN's mean of 3.55 eV, plus the 0.97 eV that HSE06 adds in 4 of the cells.\nIn r²SCAN the highest filled state lies 90% on O, 6% on Bi, with 30% in the two unmelted outer layers. In r²SCAN the lowest empty state lies 43% on O, 41% on Bi, 12% on Hf, with 14% in the two unmelted outer layers. A state's shares are as our DFT code divides it among the atoms, and another division would give other shares.\nEnergy to take in a cation from B₂O₃ (space group 152, relaxed in r²SCAN in VASP) and Bi₂O₃ (space group 14, relaxed in r²SCAN in VASP): −0.21 ± 0.03 eV. It includes what the fast quench leaves in the glass.\nr²SCAN's root mean square force on the melted atoms was 0.19 eV/Å before it relaxed them. The largest force left in a cell has a median of 0.10 eV/Å, and is at most 8.02.", "run_times": ["melt and quench of 2 cells with the learned potential PET-MAD, 64 runs (164 atoms): 2,165 to 8,249 s each on 4 vCPUs (AMD EPYC, Intel Xeon).", "r²SCAN relaxation in our DFT code, 128 runs (164 atoms): 113 to 926 s each on 16 vCPUs (AMD EPYC, Intel Xeon).", "HSE06 single point in our DFT code, 4 runs (164 atoms): 850 to 1,168 s each on 16 vCPUs (Intel Xeon)."]}